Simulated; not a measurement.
{"formula": "MnIr", "space_group": "P4/mmm", "property": "optical response and colour of a metal", "method": {"name": "r²SCAN", "program": "dft", "known_error": "In our tests on 21 metals, its reflectance near 633 nm missed the measured one by 4 percentage points in the median, but by 19 to 28 in copper, TiN and AuAl₂, and in an earlier test by 38 in VN."}, "notes": ["The spectrum is that of independent particles, without local fields or spin–orbit coupling. The free electrons' damping isn't calculated, but taken as 0.1 eV. The transitions between bands are smeared by 0.1 eV, and their lifetimes, which would smooth peaks and dips, are left out.", "A reflectance is a flat surface's at normal incidence, and the colour is that of its mirror reflection in daylight. They and ε are means over polarisations. The film is free-standing and has that mean ε, and the sunlight is AM1.5G. The sphere is far smaller than the wavelength, and a value for a range is a mean over photon energy.", "These are the figures of the magnetic order that is given, and can change much with that order. The plasma energy and colour can be far off if the moments are false.", "The lowest plasmon is taken as the first energy at which ε₁ rises through zero with an ε₂ under 2, or under 5 if that zero is sharp.", "The remaining notes are on the crystal's structure and ground state.", "r²SCAN can give a metal moments that are too large, or that the real one lacks, and can choose the wrong order.", "r²SCAN's large moments on Mn made several metals' volumes over 5% too large in our tests."], "values": {"unscreened_plasma_energy_of_free_electrons_eV": 5.15, "least_unscreened_plasma_energy_over_polarisations_eV": 4.2, "polarisation_of_plasmon_and_onset": "across c", "lowest_plasmon_eV": null, "interband_onset_eV": null, "reflectance_percent": {"450 nm": 69, "550 nm": 64, "633 nm": 61, "650 nm": 61}, "permittivity_at_633_nm": {"ε1": 16, "ε2": 44}, "interband_ε2": {"0.5 eV": 28, "0.75 eV": 27, "1 eV": 26, "1.25 eV": 25, "1.5 eV": 28, "2 eV": 43, "3 eV": 29, "5 eV": 7.4}, "colour_CIELAB": {"L*": 84, "a*": -1, "b*": -4, "C*": 5}, "sunlight_absorbed_by_an_opaque_piece_percent": 38, "daylight_through_a_10_nm_film_percent": 8, "width_of_hyperbolic_range_eV": 0.0, "absorption_of_a_small_sphere_in_water_um2_per_um3": {"400 to 700 nm": 5.9, "700 to 1350 nm": 3.1}, "mean_interband_ε2_from_800_to_2500_nm": 26}, "structure": {"cell": {"a": 2.739, "c": 3.613}, "sites": [["Mn", "1a", 0, 0, 0], ["Ir", "1d", 0.5, 0.5, 0.5]], "relaxed_in": "r²SCAN", "starting_structure": "a measured one from the Crystallography Open Database"}, "ground_state": {"method": "r²SCAN", "program": "dft", "energy_above_hull_meV_per_atom": 0, "magnetic_order": "antiferromagnetic"}, "notes_on_the_results": {"notes": ["The free electrons' plasma energy is 5.15 eV (5.6 across c and 4.2 along c). The plasmon is given for light polarised across c, where the crystal conducts best. That polarisation's ε₁ first rises through zero at 1.04 eV, but with an ε₂ of 32 that is too damped to count as a plasmon. That polarisation has no plasmon up to 24 eV.", "Up to 8 eV, the mean ε₂ of the transitions between bands has a local peak of 48 at 2.4 eV. For light polarised across c, the ε₂ of the transitions between bands is already over 1 at 0.3 eV, the lowest energy that is looked at, so no onset is given.", "At 633 nm, depending on the polarisation, it reflects 59% across c and 67% along c, a contrast of 8 points.", "Between 0.5 and 5 eV, a small sphere of it in water absorbs with its most prominent peak at 1.32 eV, where its cross-section for each volume is 3.7 μm² per μm³ and ε is 7.4 + 24i for the polarisation that absorbs most. By 5 eV that cross-section has risen further, to 64. The sphere's plasmon needs ε₁ near −3.5 and a small ε₂.", "From 0.63 eV to 1.04 eV, ε₁ is negative for one polarisation and positive for another, and that is the widest of several such stretches. But to count as hyperbolic it has to be larger in size than ε₂ in both, and no such range is 0.05 eV wide. Within that stretch it comes nearest at 0.68 eV, where ε is −22 + 42i across c and 8.2 + 16i along c."]}, "run_times": {"this_property": ["r²SCAN single point with independent-particle optics (4 atoms, 3,744 k-points, 38 empty bands, spin-polarised): 32 min on 4 vCPUs (AMD EPYC)."]}}